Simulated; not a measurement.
{"formula": "GdRh4Cd", "space_group": "F-43m", "property": "relaxed structure and formation energy", "method": {"name": "r²SCAN", "program": "dft", "known_error": "On alloys and other crystals with few anions or none in our tests, it missed measured formation enthalpies by 0.05 eV per atom and volumes by 1.5% on average. Its competing phases and elements may have used any of our builds. Put on one zero, their energies agreed within 0.13 meV per atom in nine of ten, but about one magnetic run in fifty ended in another state."}, "notes": ["A learned potential took the relaxation's first steps, and DFT finished it. No distortion of lower symmetry was looked for, except any that an order of spins or orbitals brings, so the crystal may be unstable against one.", "The hull is built from a list of measured and predicted phases of these elements, in the same method. Most of those were relaxed by a learned potential and then loosely by DFT, which in a few left the potential's cell as it was.", "In our tests the cohesive energies of 22 transition metals missed by 0.4 eV per atom on average, and a compound carries its elements' errors in proportion.", "The states at the Fermi level are averaged over about 0.1 eV.", "The formation energy is relative to ferromagnetic hcp Gd, fcc Rh and hcp Cd.", "Our list of phases has no other structure of this formula, so none was compared.", "r²SCAN can choose the wrong magnetic order in a metal."], "values": {"formation_energy_eV_per_atom": -0.424, "energy_above_hull_meV_per_atom": 1, "cohesive_energy_eV_per_atom": 4.9, "band_gap_eV": 0.0, "states_at_fermi_level_per_eV_per_atom": 0.83, "unenhanced_sommerfeld_coefficient_mJ_per_K2_per_mol_of_atoms": 1.96, "density_g_per_cm3": 11.07, "volume_Å3_per_atom": 17.03, "magnetic_order": "ferromagnetic", "kind_of_order_is_decided_in_this_method": true, "net_moment_μB_per_formula_unit": 6.98, "dimensions_of_bonding": 3, "is_polar": false, "nearest_neighbours_Å": {"Rh–Rh": 2.61, "Gd–Rh": 3.08, "Rh–Cd": 3.08}, "neighbours": {"Gd": "12 Rh at 3.08 Å and 4 Cd at 3.21 Å", "Rh": "6 Rh (3 at 2.61 and 3 at 2.64 Å), 3 Cd at 3.08 Å and 3 Gd at 3.08 Å [icosahedron]", "Cd": "12 Rh at 3.08 Å and 4 Gd at 3.21 Å"}, "lowest_mixture_of_other_formulas": [{"formula": "GdRh3", "space_group": "P6_3/mmc", "share_of_atoms": 0.667, "formation_energy_eV_per_atom": -0.564, "structure_is_from": "the Materials Project"}, {"formula": "RhCd2", "space_group": "P4/mmm", "share_of_atoms": 0.25, "formation_energy_eV_per_atom": -0.195, "structure_is_by_analogy": true}, {"formula": "Rh", "share_of_atoms": 0.083}], "energy_above_that_mixture_meV_per_atom": 1}, "structure": {"cell": {"a": 7.421}, "sites": [["Gd", "4a", 0, 0, 0], ["Rh", "16e", 0.6244, 0.6244, 0.6244], ["Cd", "4c", 0.25, 0.25, 0.25]], "relaxed_in": "r²SCAN", "before_relaxation": {"source": "a calculated one from the Open Quantum Materials Database", "space_group": "F-43m", "cell": {"a": 7.483}, "sites": [["Gd", "4a", 0, 0, 0], ["Rh", "16e", 0.6246, 0.6246, 0.6246], ["Cd", "4c", 0.25, 0.25, 0.25]]}}, "notes_on_the_results": {"notes": ["The relaxed crystal is itself among the listed phases, one from OQMD."]}, "run_times": {"relaxation_and_ground_state": ["The learned potential PET-OMat, first guess at the structure, which DFT may not use (6 atoms): 9 s on 4 vCPUs (AMD EPYC).", "r²SCAN single point, 6 runs (spin-polarised): from 9 s (6 atoms, 5×5×5 k-mesh) to 34 s (12 atoms, 216 k-points, light settings) on 4 vCPUs (Intel Xeon), summing to 1.9 min.", "r²SCAN single point, 2 runs (spin-polarised): 16 s (12 atoms, 512 k-points) and 26 s (24 atoms, 128 k-points, light settings) on 16 vCPUs (Intel Xeon).", "r²SCAN relaxation (6 atoms, 7×7×7 k-mesh, spin-polarised, 5 steps): 14 s on 4 vCPUs (Intel Xeon).", "r²SCAN single point with band energies (6 atoms, 1,024 k-points, bands at 83 k-points, spin-polarised): 25 s on 4 vCPUs (Intel Xeon).", "Together these used 22 vCPU-minutes."]}}